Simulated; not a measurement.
{"formula": "Ba2MgZrSe5", "space_group": "Cmc2_1", "property": "lattice thermal conductivity", "of": {"temperature_K": 300}, "method": {"name": "the phonons' Boltzmann equation with three-phonon, four-phonon and isotope scattering, and wave-like tunnelling between branches, on forces from r²SCAN+rVV10", "program": "The DFT code, phono3py 4.13 and FourPhonon 1.3, with our own scripts for the force constants", "known_error": "In our test of r²SCAN near 300 K on 7 crystals with such strongly damped phonons, it was typically a factor of 1.4 from the measured value, and mostly too low."}, "notes": ["The crystal is taken as perfectly ordered, and any mixing of its elements on one kind of site, as in a solid solution, would usually lower the conductivity, and greatly if their masses differ widely.", "The conductivity is a mean over directions, for the perfect lattice as it is at 0 K, whether or not that survives to this temperature.", "The force constants were fitted to the forces in 78 randomly displaced supercells, with Born charges found by perturbation theory with r²SCAN.", "The strongest bonds set the cubic forces' share, which says little of a loosely held atom.", "The carriers' medians are weighted by the heat that each mode carries, and that of the free path needn't be the product of the other two. These medians follow whichever modes still carry the heat, so more scattering can raise them.", "The carriers' speed along a direction is only its part that way, and the figures that name no direction are of the mean.", "Branches are counted from the lowest at each wavevector.", "The phonons' mesh has 390 wavevectors, and a listed mode's share of the heat is that of all its equivalent wavevectors together. The modes nearest Γ also stand for the longer waves that the mesh misses, so their shares, and those of the lowest frequencies, depend on the mesh.", "Tunnelling between branches is in the conductivity, and is left out of the shares of the heat and of the medians.", "An element's sites are numbered in the order in which the structure lists them.", "Wavevectors q are in the reciprocal axes of the conventional cell."], "caution": "Some of these results are doubtful; see the notes after them.", "structure": {"cell": {"a": 4.189, "b": 18.417, "c": 13.256}, "sites": [["Ba", "4a", 0, 0.1082, 0], ["Ba", "4a", 0, 0.1295, 0.3767], ["Mg", "4a", 0, 0.4437, 0.2363], ["Zr", "4a", 0, 0.2114, 0.6672], ["Se", "4a", 0, 0.0637, 0.6296], ["Se", "4a", 0, 0.2833, 0.0335], ["Se", "4a", 0, 0.3057, 0.3058], ["Se", "4a", 0, 0.3524, 0.6836], ["Se", "4a", 0, 0.4978, 0.9049]], "relaxed_in": "r²SCAN+rVV10", "starting_structure": "a calculated one from the Alexandria database"}, "values": {"conductivity_W_per_m_K": 1.0, "conductivity_by_axis_W_per_m_K": {"a": 1.7, "b": 0.73, "c": 0.72}, "isotopically_pure_conductivity_W_per_m_K": 1.1, "conductivity_in_100_nm_grains_W_per_m_K": 0.86, "conductivity_by_axis_within_one_100_nm_grain_W_per_m_K": {"a": 1.4, "b": 0.59, "c": 0.54}, "frequency_below_which_heat_is_carried_in_100_nm_grains_cm-1": {"50%": 41, "90%": 98}, "percent_of_heat_by_the_lowest_three_branches_in_100_nm_grains": 51, "lattice_thermal_diffusivity_mm2_per_s": 0.75, "isochoric_heat_capacity_MJ_per_m3_K": 1.4, "heat_carriers": {"median_free_path_nm": 15, "median_speed_km_per_s": 1.8, "median_lifetime_ps": 8.8, "percent_of_heat_capacity_that_carries_half_the_heat": 0.83}, "heat_carriers_along_the_best_direction": {"median_speed_km_per_s": 1.3, "median_lifetime_ps": 5.6, "percent_of_heat_capacity_that_carries_half_the_heat": 1.2}, "heat_carriers_along_the_worst_direction": {"median_speed_km_per_s": 1.7, "median_lifetime_ps": 13, "percent_of_heat_capacity_that_carries_half_the_heat": 0.17}, "frequency_below_which_heat_is_carried_cm-1": {"50%": 31, "90%": 87}, "percent_of_heat_by_frequency_cm-1": {"0 to 20": 29, "20 to 40": 29, "40 to 60": 16, "60 to 80": 13, "80 to 100": 5, "100 to 120": 3, "over 120": 5}, "percent_of_heat_by_branch": {"1": 22, "2": 20, "3": 18, "4": 5, "5": 5, "6": 2, "7 to 54": 27}, "modes_that_carry_the_most_heat": [{"branch": 3, "at": "q = (0, 0, 1/5)", "equivalent_wavevectors": 2, "frequency_cm-1": 17, "speed_km_per_s": 3.4, "lifetime_ps": 39, "percent_of_heat": 3.4}, {"branch": 2, "at": "q = (1/13, 0, 0)", "equivalent_wavevectors": 2, "frequency_cm-1": 15, "speed_km_per_s": 2.4, "lifetime_ps": 48, "percent_of_heat": 2.8}, {"branch": 1, "at": "q = (0, 0, 1/5)", "equivalent_wavevectors": 2, "frequency_cm-1": 11, "speed_km_per_s": 2.1, "lifetime_ps": 77, "percent_of_heat": 2.6}, {"branch": 2, "at": "q = (1/13, 0, 1/5)", "equivalent_wavevectors": 4, "frequency_cm-1": 18, "speed_km_per_s": 2.1, "lifetime_ps": 34, "percent_of_heat": 2.6}, {"branch": 3, "at": "q = (0, 1/3, 0)", "equivalent_wavevectors": 2, "frequency_cm-1": 20, "speed_km_per_s": 3.1, "lifetime_ps": 26, "percent_of_heat": 2.5}, {"branch": 3, "at": "q = (0, 1/3, 1/5)", "equivalent_wavevectors": 4, "frequency_cm-1": 28, "speed_km_per_s": 3.1, "lifetime_ps": 16, "percent_of_heat": 2.4}, {"branch": 1, "at": "q = (1/13, 1/3, 1/5)", "equivalent_wavevectors": 8, "frequency_cm-1": 19, "speed_km_per_s": 2.0, "lifetime_ps": 20, "percent_of_heat": 2.3}, {"branch": 3, "at": "q = (1/13, 0, 1/5)", "equivalent_wavevectors": 4, "frequency_cm-1": 31, "speed_km_per_s": 3.8, "lifetime_ps": 8.8, "percent_of_heat": 2.1}], "heat_capacity_weighted_anharmonic_linewidth_percent_of_frequency": 4.3, "cubic_forces_at_classical_thermal_displacements_percent_of_harmonic": 21, "four_phonon_percent_of_heat_carrying_phonons_scattering": 9, "tunnelling_percent_of_conductivity": 19}, "ground_state": {"method": "r²SCAN+rVV10", "program": "dft", "energy_above_hull_meV_per_atom": 38, "magnetic_order": "none"}, "notes_on_the_results": {"notes": ["The conductivity would be 11% higher without four-phonon scattering, and 3% lower in the relaxation-time approximation.", "Our own correction for the longest sound waves, which phono3py's mesh samples poorly, gives 12% of the conductivity.", "The grains' walls are taken to scatter every phonon. The conductivity in grains includes 0.20 W/(m K) of tunnelling, which was calculated again with the walls' scattering added to the modes' widths. The values by axis within one grain include tunnelling.", "Tunnelling isn't calculated again for the mean values without four-phonon scattering and with one isotope of each element, but is held at 0.20 W/(m K).", "By the fitted force constants, the lowest optical mode at Γ is 36 cm⁻¹, moving the atoms mostly along a, with 79% of its kinetic energy on Zr and 16% on Se; and the lowest mode of the waves that double the cell, at q = (0, 0, 1/2), is 26 cm⁻¹, moving the atoms mostly along b, with 48% of its kinetic energy on Se (11% on Se2 and 10% on Se4), 37% on Ba (20% on Ba1 and 17% on Ba2) and 12% on Zr. Under 40 cm⁻¹ the fit can be off by tens of cm⁻¹, and can hide a weak instability. A mode can be low because its atoms are heavy, so these shares needn't show which atom is held most loosely.", "At 300 K its phonons are strongly damped. Heat then also shifts their frequencies, which is left out, and can change the value by a third or more.", "A separate calculation of its harmonic spectrum, by frozen waves, found no imaginary mode at its own wavevectors.", "The remaining notes are on the crystal's structure and ground state.", "At its size, the gap in r²SCAN+rVV10 is typically 20 to 40% too narrow, by our tests, and can be under half the real one."]}, "run_times": {"this_property": ["Drawing of randomly displaced supercells: 1 s on 4 vCPUs (AMD EPYC).", "r²SCAN+rVV10 single point, 82 runs: from 11 s (54 atoms, 8 k-points) to 2.6 min (90 atoms, 2×2×2 k-mesh) on 16 vCPUs, summing to 51 min.", "r²SCAN DFPT permittivity and Born charges with their ground state (18 atoms, 81 k-points, further k-points of its own for the field's response): 3.3 min on 16 vCPUs (Intel Xeon).", "phono3py and FourPhonon, phonon Boltzmann transport with three-phonon scattering and randomly sampled four-phonon processes, after a fit of force constants to given forces (18 atoms, 390 three-phonon q-points): 4.7 min on 16 vCPUs (AMD EPYC).", "Together these used 16 vCPU-hours."]}}